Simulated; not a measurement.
{"formula": "Mn5Se8", "space_group": "F-43m", "property": "band gap", "method": {"name": "HSE06, without phonons or spin–orbit coupling", "program": "dft", "known_error": "In our tests HSE06 and r²SCAN disagreed on which magnets are half-metals, as on Co₂MnSi and Co₂FeSi, and we have no test of one spin's gap against measurement."}, "notes": ["HSE06 exaggerates a metal's splitting of the spins, and can make a half-metal of one that really has no such gap, or no moments.", "The calculation keeps the crystal's symmetry, so it could miss a gap that needs orbitals or charges to order, or atoms to pair.", "The remaining notes are on the crystal's structure and ground state.", "Without a U, r²SCAN can turn an insulating sulfide or selenide with moments into a metal, as r²SCAN did GaV₄S₈ in our tests, though most such metals had no gap in HSE06 either.", "r²SCAN can give a metal moments that are too large, or that the real one lacks, and can choose the wrong order.", "r²SCAN's large moments on Mn made several metals' volumes over 5% too large in our tests."], "caution": "The crystal's structure or ground state is in some doubt; see the notes after the results.", "values": {"band_gap_eV": 0.0, "gap_of_one_spin_eV": 2.53}, "structure": {"cell": {"a": 10.512}, "sites": [["Mn", "4a", 0, 0, 0], ["Mn", "16e", 0.3816, 0.3816, 0.3816], ["Se", "16e", 0.1355, 0.1355, 0.1355], ["Se", "16e", 0.6199, 0.6199, 0.6199]], "relaxed_in": "r²SCAN", "starting_structure": "a calculated one from the Alexandria database"}, "ground_state": {"method": "r²SCAN", "program": "dft", "energy_above_hull_meV_per_atom": 23, "band_gap_eV": 0.0, "magnetic_order": "ferromagnetic"}, "notes_on_the_results": {"notes": ["It is a half-metal in HSE06: the minority spin has a gap of 2.53 eV, with the Fermi level about 0.9 eV above the gap's lower edge.", "In r²SCAN it is a half-metal too.", "The remaining notes are on the crystal's structure and ground state.", "The Mn ions lie on a symmetry axis and, by a rough count from the net moment, may have their d level partly filled, and no run started from a Jahn–Teller distortion that alternates from ion to ion. So r²SCAN could have missed a gap that needs such a distortion, or an order of the orbitals or charges."]}, "run_times": {"this_property": ["HSE06 single point with band energies (13 atoms, 4×4×4 k-mesh, bands at 2 k-points, spin-polarised): 3.2 min on 16 vCPUs (Intel Xeon).", "HSE06 single point with band energies (13 atoms, 4×4×4 k-mesh, bands at 2 k-points, spin-polarised): 3.2 min on 32 vCPUs (Intel Xeon).", "PBEsol+U single point, 2 runs (13 atoms, 2×2×2 k-mesh, spin-polarised): 10 s each on 4 vCPUs (Intel Xeon).", "PBEsol+U search for the lowest filling of the orbitals (13 atoms, 2×2×2 k-mesh, spin-polarised, light settings): 16 s on 4 vCPUs (Intel Xeon).", "Together these used 2.6 vCPU-hours."]}}